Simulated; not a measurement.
{"formula": "Hf4Mn3Rh", "space_group": "P2/m", "property": "altermagnetism and spin splitting", "method": {"name": "r²SCAN", "program": "dft", "known_error": "Its classing of a given order agreed with a second analysis for all 137 antiferromagnets in our tests, so it is as sure as the calculated order and structure."}, "notes": ["These values belong to the calculated collinear order, which may well not be the real one, and another order would have others.", "The values leave out spin–orbit coupling.", "The remaining notes are on the crystal's structure and ground state.", "r²SCAN can give a metal moments that are too large, or that the real one lacks, and can choose the wrong order.", "r²SCAN's large moments on Mn made several metals' volumes over 5% too large in our tests."], "caution": "The crystal's structure or ground state is in some doubt; see the notes after the results.", "structure": {"cell": {"a": 4.747, "b": 3.152, "c": 9.435, "beta": 95.6}, "sites": [["Hf", "1a", 0, 0, 0], ["Hf", "1c", 0, 0, 0.5], ["Hf", "2m", 0.4602, 0, 0.2554], ["Mn", "1e", 0.5, 0.5, 0], ["Mn", "2n", 0.066, 0.5, 0.7596], ["Rh", "1h", 0.5, 0.5, 0.5]], "relaxed_in": "r²SCAN", "starting_structure": "a calculated one from the Alexandria database"}, "values": {"is_altermagnet": false, "largest_spin_moment_within_a_sphere_μB": 3.39}, "ground_state": {"method": "r²SCAN", "program": "dft", "energy_above_hull_meV_per_atom": 103, "magnetic_order": "antiferromagnetic", "kind_of_order_is_decided_in_this_method": false}, "notes_on_the_results": {"notes": ["In the calculated order, spins are parallel out to 3.15 Å, and opposed in all of the Mn1–Mn2 pairs at 3.68 Å and in none at 4.29 Å. An element's sites are numbered as they come in the structure. The real crystal's pattern can be another.", "It isn't an altermagnet, since a translation takes one spin's atoms to the other's, which makes the two spins' bands the same at every k-point. None of the orders that were searched is one.", "The remaining notes are on the crystal's structure and ground state.", "The crystal's relaxation began in space group Pmmm with 8 atoms in the primitive cell, and didn't keep that symmetry.", "The magnetic order is undecided, since the runs disagree on how the lowest states rank.", "Against the structure on which the magnetic orders were first compared, the lowest one's relaxation strains the crystal by up to 6.7% and shifts atoms by up to 0.31 Å."]}}